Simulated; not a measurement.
{"formula": "K2LiMnAs2", "space_group": "Ibam", "property": "band gap", "method": {"name": "HSE06, without phonons or spin–orbit coupling", "program": "dft", "known_error": "In our tests HSE06 and r²SCAN disagreed on which magnets are half-metals, as on Co₂MnSi and Co₂FeSi, and we have no test of one spin's gap against measurement."}, "notes": ["The run keeps the crystal's symmetry, so it could miss a gap that needs orbitals or charges to order.", "HSE06 exaggerates a metal's splitting of the spins, and can make a half-metal of one that really has no such gap, or no moments.", "The remaining notes are on the crystal's structure and ground state.", "r²SCAN+rVV10 can give a metal moments that are too large, or that the real one lacks, and can choose the wrong order."], "values": {"band_gap_eV": 0.0, "gap_of_one_spin_eV": 2.35}, "structure": {"cell": {"a": 6.367, "b": 14.687, "c": 6.335}, "sites": [["K", "8j", 0.2304, 0.1738, 0], ["Li", "4a", 0, 0, 0.25], ["Mn", "4b", 0.5, 0, 0.25], ["As", "8j", 0.2289, 0.4109, 0]], "relaxed_in": "r²SCAN+rVV10", "starting_structure": "a calculated one from the Alexandria database"}, "ground_state": {"method": "r²SCAN+rVV10", "program": "dft", "energy_above_hull_meV_per_atom": 14, "band_gap_eV": 0.0, "magnetic_order": "ferromagnetic"}, "notes_on_the_results": {"notes": ["It is a half-metal in HSE06: the minority spin has a gap of 2.35 eV, with the Fermi level about 0.6 eV above the gap's lower edge.", "In r²SCAN+rVV10 it is a half-metal too."]}, "run_times": {"this_property": ["HSE06 single point with band energies (12 atoms, 64 k-points, bands at 13 k-points, spin-polarised): 2.4 min on 16 vCPUs (Intel Xeon).", "HSE06 single point (12 atoms, 64 k-points, spin-polarised): 50 s on 16 vCPUs (Intel Xeon).", "Together these used 51 vCPU-minutes."]}}